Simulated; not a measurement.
{"what": "the Hf 4f, Ti 2p and O 1s XPS lines at a defect", "defect": "interstitial H", "place": "1.8 Å from the electrode's outer plane at interface 1", "stack": "monoclinic HfO₂(001) between Ti₃AlC(001) electrodes", "series": ["XPS lines: Interstitial H, in a stack of monoclinic HfO₂(001) between Ti₃AlC(001) electrodes, by its depth", "XPS lines: Interstitials at interface 1, in a stack of monoclinic HfO₂(001) between Ti₃AlC(001) electrodes, by the element", "XPS lines: Interstitial H at the interface, for monoclinic HfO₂ between electrodes, by the electrode"], "model": "The clean cell has 276 atoms and an area of 132 Å², with sides of 11.5 and 11.6 Å. It repeats the electrode and the oxide with no vacuum, so it's a shorted capacitor with two interfaces, whose outer planes of metal are 18.8 Å apart. The electrode is 5 atomic planes of cubic antiperovskite Ti₃AlC(001), ending in its planes of Ti and Al, as a stand-in for TiAlC. It's strained by −1.7% and −3.0% in the plane, to fit the oxide, which has r²SCAN's lattice. The oxide has its exact formula, with no further oxygen for the electrode. From interface 1 to 2, its planes of 10 cations have 10, 20, 20, 20, 20, 20 and 10 O atoms before, between and after them. The learned potential PET-MAD annealed its faces from 2200 K, with springs that kept the electrode whole and the layers from mixing. r²SCAN took the lowest of 2 such stacks, tried 14 local disturbances on it (none of the last round lowered it by over 0.06 eV), and relaxed its atoms and period. It is one model, and a real interface has many structures.", "method": "XPS binding energies by ΔSCF in VASP 6.6.1, with plane waves to 420 eV and PAW potentials, in the meta-GGA r²SCAN, the meta-GGA LAK and the GGA PBEsol, each self-consistent. A binding energy is the total energy with one core electron taken from one atom, less the ground state's, with the atoms held. The valence electrons relax about the hole. The hole is spherical and has no spin, and the other core electrons are frozen, so there are no multiplets, spin–orbit splittings, satellites or widths. The structures were relaxed beforehand in our DFT code's r²SCAN. The runs have the one k-point (¼, ¼, 0), 0.2 eV of Gaussian smearing and no spin. The electron goes to the Fermi level, so the cell stays neutral. The hole's periodic images are removed by this study's own model of a Gaussian charge between grounded plates, with the oxide's calculated optical permittivity. The metal's electrons screen the hole, partly on its own atom, whose gain is counted in the bands within about 1 eV of the Fermi level. Holes are made only in the metal and within about 5.5 Å of it, since in so small a cell a further one and its images can pull the oxide's conduction band down to the Fermi level. The defect has the lowest form that a search found near its site, from starts that were built by rule or proposed by learned potentials. It's named as it was built, and its bonds show what it became. Only a few of the added and near atoms have a hole. Most near ones were picked for a bond to an added atom or for the largest change of their potential in our DFT code, so they aren't typical. The Fermi level sets its charge. Its own images are removed by that model too, with the static permittivity and a charge that is fitted to the far atoms' levels. The PAW files are Al_GW, C, H, Hf_sv_GW, O and Ti_sv. Where mixing didn't settle, a run went on by direct minimisation, and any error from FEXCP is that first try's.", "known_errors": "Against measurements, this study's HSE06 values (r²SCAN's at metals) were off on average by 0.32 eV (28.4%) in 55 shifts of atoms at interfaces or defects (with the right sign in 50 of the 51 of 0.3 eV or more), 0.33 eV (12.1%) in 16 shifts between layers (with the right sign in 16 of the 16 of 0.3 eV or more) and 0.42 eV (42% of a typical shift of 1 eV) in 38 lines counted from another element's or from a metal's Fermi level. Our marks are 25% with nine right signs in ten for each of the first two groups, and 0.5 eV for the third. By those, the first misses. Without GeO₂'s values, whose miss led us to change Ge's PAW file, the first group was 0.29 eV (26.6%) off, and the first misses. 49 more measured values have no calculated one. A measured peak's assignment to a bonding is itself often inferred, and some were measured on another shell, as Ga's and Ge's 3d. Of the shifts in the first two groups, O's 12 were 0.50 eV (32.1%) off. As a test of the frozen core, HSE06's shifts between gas molecules were set against all-electron ΔSCF in PySCF: Hf 4f was, on average over 3 shifts, 0.29 eV (21%) too large; Ti 2p was, in one shift, 0.29 eV (7%) too large; O 1s was, on average over 15 shifts, 0.02 eV (1%) off. The oxide's binding energies include this model's interface dipole, and are probably too high: against 18 measurements, such stacks' barriers for electrons in our DFT code's HSE06 were 0.8 eV off on average (25%) with oxidised interfaces and 1.3 eV (42%) with stoichiometric ones, mostly too low. In r²SCAN, in two stacks on Ru, a 4 × 4 mesh of k-points lowered the metal's line by 0.12 to 0.13 eV, which can be most of a metal atom's shift, and six of the oxide's by up to 0.06 eV (6% of a shift of 1 eV). In four stacks, twice the area moved eight of the oxide's lines by −0.07 to +0.12 eV. It raised most those whose hole draws part of an electron into the oxide, as happens where the barrier is low. ", "notes": ["No value is given where the hole and its periodic images pull an empty level of the oxide down to the Fermi level, and so draw electrons from the metal, which sudden photoemission need not do. That is so in r²SCAN, LAK and PBEsol for Hf137 in the clean stack and Hf140 in the clean stack.", "A hole within 3.5 Å of the metal can take much of an electron from it. Its value is then that of this well-screened state, which lies up to about 1 eV under the poorly screened one, may hold only part of the line's intensity, and doesn't count in a mean line. That is so in r²SCAN, LAK and PBEsol for Hf258 in the clean stack, Hf114 in the clean stack and Hf114 with the defect.", "With spin, our DFT code's r²SCAN gives some of the clean stack's atoms moments of up to 0.7 μB, which these runs lack."], "conventions": "A shift is positive where the binding energy is higher, and counts from a layer's mean line in the clean stack: Hf 4f and O 1s from that of the monoclinic HfO₂(001) and Ti 2p from that of the electrode. A mean line is that of the layer's regular inner atoms, with their mean initial state and the mean screening of up to three of them. In the oxide they are those 3 to 5.5 Å from the metal, which screens them more than it would a thick film, and so unevenly that this zero is uncertain by a few tenths of an eV. A shift's initial-state part is that of the core's Kohn–Sham level in the ground state, and its final-state part is the rest, which comes from how the hole is screened. Each binding energy is calculated as a difference from the same line in a gas, and put on an absolute scale by the measured Ti 2p₃/₂ at 465.4 eV in TiCl₄ (as given in Kahk, Faraday Discuss., 236, 364, 2022) and O 1s at 539.9 eV in H₂O (as given in Huang, J. Chem. Theory Comput., 20, 7990, 2024). A shift uses no measured value. Bader charges are our DFT code's, in r²SCAN, without the hole. Atoms keep their numbers in the clean stack. A depth counts from the plane that divides two layers, which an interface's own atoms can lie on either side of. Added atoms follow the last. A change is an atom's binding energy with the defect, less its own in the clean stack. Places in Å count from the defect's centre, with z across the layers.", "mean_lines_of_the_clean_stack": [{"line": "Ti 2p", "layer": "electrode", "inner_atoms": 10, "of_which_a_hole_counts_in_the_mean": 1, "shift_eV": "the zero", "Ti 2p₃/₂ binding energy from the Fermi level, eV": {"r²SCAN": 454.18, "LAK": 454.11, "PBEsol": 454.59}, "standard_deviation_of_their_initial_state_shifts_in_PBEsol_eV": 0.14}, {"line": "Hf 4f", "layer": "monoclinic HfO₂(001)", "inner_atoms": 15, "of_which_a_hole_counts_in_the_mean": 0, "shift_eV": "the zero", "standard_deviation_of_their_initial_state_shifts_in_PBEsol_eV": 0.2}, {"line": "O 1s", "layer": "monoclinic HfO₂(001)", "inner_atoms": 40, "of_which_a_hole_counts_in_the_mean": 3, "shift_eV": "the zero", "O 1s binding energy from the Fermi level, eV": {"r²SCAN": 531.75, "LAK": 531.73, "PBEsol": 531.76}, "standard_deviation_of_their_initial_state_shifts_in_PBEsol_eV": 0.21, "part of the line that is screening by the other layers, in the continuum model, eV": -0.27}], "the_same_atoms_in_the_clean_stack": [{"atom": "Hf114", "place": "3.0 Å into the monoclinic HfO₂(001) from the electrode's outer plane at interface 1", "bonds_angstrom": {"O99": 2.032, "O104": 2.045, "O120": 2.046, "O134": 2.105, "O123": 2.242, "O129": 2.379}, "bader_charge": 2.55, "Hf 4f binding energy from the Fermi level, less that of gaseous HfF₄ from the vacuum, eV": {"r²SCAN": -8.56, "LAK": -8.42, "PBEsol": -8.53}, "its_gain_of_electrons_with_the_hole_in_r²SCAN": 0.77}, {"atom": "Ti86", "place": "in the electrode's outer plane at interface 1", "bonds_angstrom": {"O99": 1.902, "C66": 2.121, "Al94": 2.681, "Al93": 2.701, "Al85": 3.036, "Al91": 3.09}, "bader_charge": 1.27, "Ti 2p shift, eV": {"r²SCAN": 0.35, "LAK": 0.38, "PBEsol": 0.31}, "parts_of_PBEsol's_shift_eV": {"initial_state": 0.38, "final_state": -0.07}, "Ti 2p₃/₂ binding energy from the Fermi level, eV": {"r²SCAN": 454.53, "LAK": 454.5, "PBEsol": 454.9}}, {"atom": "O99", "place": "1.7 Å into the monoclinic HfO₂(001) from the electrode's outer plane at interface 1", "bonds_angstrom": {"Ti86": 1.902, "Hf114": 2.032, "Hf108": 2.049}, "bond_angles_degrees": [110, 117, 133], "bader_charge": -1.37, "O 1s shift, eV": {"r²SCAN": -0.74, "LAK": -0.81, "PBEsol": -0.67}, "parts_of_PBEsol's_shift_eV": {"initial_state": -0.33, "final_state": -0.34}, "O 1s binding energy from the Fermi level, eV": {"r²SCAN": 531.0, "LAK": 530.91, "PBEsol": 531.09}, "its_gain_of_electrons_with_the_hole_in_r²SCAN": -0.01}], "with_the_defect": [{"place": "1.8 Å into the monoclinic HfO₂(001) from the electrode's outer plane at interface 1", "new_bonds_angstrom": {"Ti86–H277": 2.05, "Al91–O99": 2.01, "Hf109–H277": 2.09, "Hf114–H277": 2.05}, "atoms_with_a_hole": [{"atom": "Hf114", "which": "bonded to the added H", "place": "2.9 Å into the monoclinic HfO₂(001) from the electrode's outer plane at interface 1", "bonds_angstrom": {"O120": 2.045, "H277": 2.051, "O104": 2.079, "O99": 2.123, "O134": 2.151, "O123": 2.208, "O129": 2.47}, "bader_charge": 2.56, "Hf 4f binding energy from the Fermi level, less that of gaseous HfF₄ from the vacuum, eV": {"r²SCAN": -8.57, "LAK": -8.44, "PBEsol": -8.55}, "its_gain_of_electrons_with_the_hole_in_r²SCAN": 0.67, "change_eV": {"r²SCAN": -0.01, "LAK": -0.02, "PBEsol": -0.01}, "parts_of_PBEsol's_change_eV": {"initial_state": 0.01, "final_state": -0.02}}, {"atom": "Ti86", "which": "bonded to the added H", "place": "in the electrode's outer plane at interface 1", "bonds_angstrom": {"O99": 2.033, "H277": 2.055, "C66": 2.135, "Al93": 2.713, "Al94": 2.717, "Al85": 3.051}, "bader_charge": 1.26, "Ti 2p shift, eV": {"r²SCAN": 0.39, "LAK": 0.41, "PBEsol": 0.36}, "parts_of_PBEsol's_shift_eV": {"initial_state": 0.49, "final_state": -0.13}, "Ti 2p₃/₂ binding energy from the Fermi level, eV": {"r²SCAN": 454.56, "LAK": 454.52, "PBEsol": 454.94}, "change_eV": {"r²SCAN": 0.03, "LAK": 0.02, "PBEsol": 0.04}, "parts_of_PBEsol's_change_eV": {"initial_state": 0.11, "final_state": -0.07}}, {"atom": "O99", "which": "2.4 Å from the defect's centre", "place": "1.5 Å into the monoclinic HfO₂(001) from the electrode's outer plane at interface 1", "bonds_angstrom": {"Al91": 2.014, "Ti86": 2.033, "Hf108": 2.086, "Hf114": 2.123}, "bader_charge": -1.48, "O 1s shift, eV": {"r²SCAN": -0.44, "LAK": -0.52, "PBEsol": -0.35}, "parts_of_PBEsol's_shift_eV": {"initial_state": -0.06, "final_state": -0.29}, "O 1s binding energy from the Fermi level, eV": {"r²SCAN": 531.31, "LAK": 531.21, "PBEsol": 531.41}, "its_gain_of_electrons_with_the_hole_in_r²SCAN": 0.0, "change_eV": {"r²SCAN": 0.31, "LAK": 0.29, "PBEsol": 0.32}, "parts_of_PBEsol's_change_eV": {"initial_state": 0.27, "final_state": 0.05}}], "near_atoms_angstrom": {"H277": [0.0, 0.0, 0.0], "Hf114": [-0.75, 1.59, 1.06], "Ti86": [0.57, 0.92, -1.74], "Hf109": [0.07, -1.95, 0.77], "O99": [0.76, 2.3, -0.26], "O129": [-0.48, -0.43, 2.45], "O105": [-1.95, -1.85, 0.2], "O118": [1.79, -1.23, 1.62], "Al94": [0.77, -1.76, -2.1], "O123": [1.13, 1.68, 2.21], "Al93": [-2.13, 0.95, -2.02], "Ti95": [-2.01, -1.72, -1.78], "O120": [-2.64, 1.06, 1.61], "O102": [3.42, 0.88, 0.18], "O104": [-1.55, 3.32, 0.23], "Hf108": [2.46, 2.58, 0.9], "Hf138": [1.36, -0.14, 3.43]}, "PBEsol's initial-state changes of the near atoms' lines, with no hole, eV": {"Hf114 4f": 0.01, "Ti86 2p": 0.11, "Hf109 4f": 0.0, "O99 1s": 0.27, "O129 1s": -0.09, "O105 1s": 0.07, "O118 1s": -0.05, "Al94 2p": -0.01, "O123 1s": 0.02, "Al93 2p": 0.0, "Ti95 2p": 0.01, "O120 1s": -0.01, "O102 1s": 0.1, "O104 1s": -0.12, "Hf108 4f": -0.04, "Hf138 4f": -0.05}}], "agreement_of_the_functionals_on_the_changes": {"margin": 0.1, "all methods": {"on_each_atom's_sign": {"agree": 1, "disagree": 0, "too_close_to_tell": 2}, "on_each_pair's_order": {"agree": 2, "disagree": 0, "too_close_to_tell": 1}}, "LAK against r²SCAN": {"on_each_atom's_sign": {"agree": 1, "disagree": 0, "too_close_to_tell": 2}, "on_each_pair's_order": {"agree": 2, "disagree": 0, "too_close_to_tell": 1}, "mean_difference": -0.0133, "mean_absolute_difference_as_percent_of_the_mean_size": 11.4, "mean_absolute_difference_in_changes_between_atoms_as_percent_of_their_mean_size": 3.1}, "PBEsol against r²SCAN": {"on_each_atom's_sign": {"agree": 1, "disagree": 0, "too_close_to_tell": 2}, "on_each_pair's_order": {"agree": 2, "disagree": 0, "too_close_to_tell": 1}, "mean_difference": 0.00667, "mean_absolute_difference_as_percent_of_the_mean_size": 5.7, "mean_absolute_difference_in_changes_between_atoms_as_percent_of_their_mean_size": 3.1}}, "median minutes for one hole on 32 CPUs, with each functional starting from the last one's orbitals": {"PBEsol": 22.7, "r²SCAN": 16.5, "LAK": 19.8}, "run_times": ["single points of the ground state in VASP, in PBEsol, then r²SCAN, then LAK, 2 runs (276 to 277 atoms): 4,278 to 5,666 s each on 32 vCPUs (AMD EPYC, Intel Xeon).", "single points with a core hole in VASP, in PBEsol, then r²SCAN, then LAK, 13 runs (276 to 277 atoms): 2,540 to 8,233 s each on 32 vCPUs (AMD EPYC)."]}